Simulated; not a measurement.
{"formula": "YCo2As2", "space_group": "I4/mmm", "property": "magnetic moments under pressure", "method": {"name": "r²SCAN, from cells of slightly less and more volume with the shape and atoms relaxed, at 0 K", "program": "dft", "known_error": "In our tests of r²SCAN on three strongly magnetic metals, the net moment's fall with pressure was within 12% of the measured one in two of them, but three times too small in YFe₂, and in 29 crystals whose d ln m/d ln V was 1 or more, another meta-GGA found no magnetic order in half, and typically differed by a factor of two in the rest."}, "notes": ["The remaining notes are on the crystal's structure and ground state.", "r²SCAN puts the magnetic metals Cr, Fe and Co too low in energy beside many of their compounds, so one that has been made can seem unstable, most of all where that element is among its competing phases.", "r²SCAN can give a metal moments that are too large, or that the real one lacks, and can choose the wrong order."], "values": {"log_moment_slope_with_log_volume": 1.1, "hydrostatic_bulk_modulus_GPa": 129}, "structure": {"cell": {"a": 3.988, "c": 9.867}, "sites": [["Y", "2a", 0, 0, 0], ["Co", "4d", 0, 0.5, 0.25], ["As", "4e", 0, 0, 0.368]], "relaxed_in": "r²SCAN", "starting_structure": "a calculated one from the Open Quantum Materials Database"}, "ground_state": {"method": "r²SCAN", "program": "dft", "energy_above_hull_meV_per_atom": 102, "magnetic_order": "ferromagnetic"}, "notes_on_the_results": {"notes": ["With 2% less and more volume (steps of 0.02 in ln V), and the shape and atoms relaxed, in the same magnetic order, the pressure changes by +2.71 and −2.46 GPa, which is a bulk modulus of 129 GPa. Each 1% of volume changes a by 0.32% and c by 0.35%.", "The integral of the spin density's size, which is 0.44 μB per atom, changes by −2.23% when squeezed and by +2.17% when stretched, so d ln m/d ln V is 1.10. The net moment changes by −0.036 and +0.034 μB per formula unit."]}, "run_times": {"this_property": ["r²SCAN relaxation in a fixed cell, 5 runs (5 atoms, 1,125 k-points, spin-polarised): from 6 s to 11 s (both of those: 2 steps) on 16 vCPUs, summing to 43 s."]}}